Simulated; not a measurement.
{"formula": "LaIr2Al10", "space_group": "Cmcm", "property": "Mössbauer parameters", "of": {"nucleus": "193Ir"}, "method": {"name": "r²SCAN", "program": "dft", "known_error": "These runs use's own PAW data, which differ from the ground state's."}, "notes": ["Spin–orbit coupling is left out, which can move the gradients at and beside Ir. In our tests it moved some heavy elements' by next to nothing, and Bi's in Bi₂Se₃ by over half."], "values": {"sites": {"Ir": {"isomer_shift_mm_per_s": 0.13, "quadrupole_splitting_mm_per_s": 0.83, "Vzz_1e21_V_per_m2": 5.19, "asymmetry": 0.5, "Vzz_axis": "at 22° to its shortest bond (to Al)"}}}, "structure": {"cell": {"a": 9.056, "b": 10.329, "c": 9.162}, "sites": [["La", "4c", 0, 0.1246, 0.25], ["Ir", "8d", 0.25, 0.25, 0], ["Al", "8e", 0.2226, 0, 0], ["Al", "8f", 0, 0.1602, 0.6041], ["Al", "8f", 0, 0.3803, 0.054], ["Al", "8g", 0.1456, 0.628, 0.25], ["Al", "8g", 0.2294, 0.3691, 0.25]], "relaxed_in": "r²SCAN", "starting_structure": "a guess, made by putting other elements into another crystal's structure, and relaxing or resizing it with learned potentials"}, "ground_state": {"method": "r²SCAN", "program": "dft", "energy_above_hull_meV_per_atom": 0, "magnetic_order": "none"}, "notes_on_the_results": {"notes": ["The parameters are for atoms at rest. Velocities are for the γ ray of 73 keV. The splitting has the sign of eQVzz, for the ground level's tabulated quadrupole moment Q of +751 mb (Stone, IAEA, INDC(NDS)-0833, 2021).", "By Löwdin's projections in the DFT code, Ir's d orbitals hold 8.16 electrons, and dxy + dx²−y² − (dxz + dyz)/2 − dz² is +0.01, with z along the axis of Vzz. These counts move charge from anions to cations, so they compare only between sites with like neighbours, and to about 0.03 electron. A positive imbalance makes Vzz more positive, but uneven p orbitals, which aren't counted, often outweigh it.", "The isomer shift is against Ir metal, from the density at the nucleus by a straight line that is fitted to the measured shifts of 7 sites. So few sites make the known error itself unsure, and five of them are complex ions, which we calculated in salts of our own choice."]}, "run_times": {"this_property": ["r²SCAN single point with electric field gradients (26 atoms, 256 k-points): 2.7 min on 4 vCPUs (Intel Xeon).", "r²SCAN single point with electric field gradients on a coarser k-mesh as a check (26 atoms, 128 k-points): 51 s on 4 vCPUs (Intel Xeon).", "r²SCAN single point (26 atoms, 240 k-points): 21 s on 16 vCPUs (AMD EPYC).", "Together these used 20 vCPU-minutes."]}}